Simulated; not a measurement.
{"title": "On α-PdCl₂(110), one Pd atom takes 2 Br in exchange for the surface's halide", "sort": "ligand exchange", "process": "A model of a step in thermal atomic layer etching. Materials and reagents are varied systematically, so this pair needn't be a known or workable etch.", "surface": "α-PdCl₂(110). The reacting atom is one of the top Pd atoms, chosen for its low coordination. It starts with 4 Cl as neighbours, of which no Cl is terminal.", "notation": "Each energy is that of its equation's right side less the left, so it's negative where energy is released. What isn't in square brackets is a gas.", "series": [{"series": "On chlorides, heavier halides and chlorinated surfaces, a metal atom takes 2 Br in exchange for the surface's halide", "what_changes": "the surface", "here": "α-PdCl₂(110)"}, {"series": "On α-PdCl₂(110), one Pd atom takes 2 of an anionic ligand in exchange for the surface's halide", "what_changes": "the ligand", "here": "Br"}, {"series": "On α-PdCl₂(110), one Pd atom takes one Br after another", "what_changes": "their number", "here": 2}, {"series": "On chlorides, heavier halides and chlorinated surfaces, a metal atom takes as many Br as its valence", "what_changes": "the surface", "here": "α-PdCl₂(110)"}], "method": {"slab": "The slab was cut from the crystal, at r²SCAN+rVV10's lattice, as a stoichiometric and nonpolar one whose ending the learned potential PET-MAD chose. Both its sides were relaxed in r²SCAN+rVV10 before its lowest atoms were held. For this record DFT relaxed all but the 20 held atoms of the slab's 72 (Pd₂₄Cl₄₈), in a periodic cell of 13.30 by 13.30 Å at 61° (1.55 nm²) that is 30 Å high.", "dft": "Plane-wave PAW DFT in our DFT code, with a cutoff of 570 eV (around which the plane waves fade out), a 2×2 mesh of k-points shifted from Γ by 0.5 and 0.5 of a step, Gaussian smearing of 0.02 eV and a dipole correction. Each gas is one molecule in a box, at the same cutoff. Structures were converged on r²SCAN+rVV10's own forces, to 0.03 eV/Å unless a doubt says otherwise, by our optimiser, in which a learned potential only chooses the next point. Each energy is then a single point with a search for lower electronic states, magnetic ones included. The values in HSE06-D3(BJ), rev-vdW-DF2 and RPBE are such single points on r²SCAN+rVV10's structures, and not those methods' own minima or saddles. RPBE has no dispersion term, so can put a state that dispersion binds, as it does a large adsorbed molecule, far too high.", "search": "Each changed surface was searched with the potential PET-MAD-S 1.6, learned from r²SCAN without spin, with D3(BJ) added, in 144 to 624 relaxations from random starts, short hot dynamics, ligands placed anew and hops of anions. Only forms in which every ligand is whole and bonded to the reacting atom, and no other metal atom has moved by over 1.6 Å, were counted. Those counts include a deeper search, from new starts and with more moves of anions, for the surface with 2 Br on its Pd atom and 2 Cl fewer and the surface without its Pd atom and 2 Cl. The vacancy was also searched without the limit on moves. Molecules' shapes and spins were searched with the learned potential OrbMol-v2. DFT relaxed the lowest one or few of each, and its own lowest is given. A lower form may exist.", "crystal": "The bulk crystal is PdCl₂ in the space group Pnnm, relaxed in r²SCAN+rVV10, with a 6×2×6 mesh of k-points."}, "known_errors": ["This sort missed our check against the temperatures at which chlorosilanes and TiCl₄ begin to etch fluoride powders, which tests only an order. Over 17 cases, the energy of an atom's whole removal from one flat face in r²SCAN+rVV10 put 28 of 38 like pairs (74%) in the measured order, where the mark was 75% and chance gives 50%. Those cases rest on seven slabs, and no other ligand or sort of surface was tested.", "A search with twice the effort and another seed led DFT to a form of one of the changed surfaces over 0.1 eV lower in 11 of 46 repeated cases (by up to 1.33 eV). Those repeats were made without any deeper search. On halides, slabs with 1.5 to 2.1 times the atoms changed 12 cases' energies by 0.076 eV on average (2.1% of their mean size), and by at most 0.22. VASP, on the same structures and where it found the same total moments, changed 26 cases' energies by 0.035 eV on average (1.3% of their mean size), and by at most 0.18. A finer k-mesh changed 24 cases' energies by 0.007 eV on average (0.2% of their mean size), and by at most 0.08.", "With two or more ligands on the atom, one search alone can miss a far lower form. ", "Molecules and crystals passed our check of the changes between like cases, against measured or tabulated enthalpies, which include the vibrations that these energies lack. r²SCAN+rVV10's mean errors, with their shares of the enthalpies' mean size, were 0.17 eV (5%) for 19 sublimations of halides, 0.10 eV (9%) for 13 gaseous dimers and adducts, 0.31 eV (33%) for 9 gas reactions that each exchange two to four F for Cl (half of it from InF₃ alone) and 0.33 eV (35%) for 4 reactions that form gaseous acetylacetonates. In the first two groups its values mostly lie above the enthalpies. On r²SCAN+rVV10's structures the four shares were 4, 8, 50 and 52% in HSE06-D3(BJ); 11, 10, 39 and 46% in rev-vdW-DF2; 43, 42, 41 and 53% in RPBE; 4, 5, 35 and 24% in ωB97M-V.", "Energies are electronic ones, extrapolated to no smearing, with no zero-point, thermal or entropy terms and no spin–orbit coupling. They hold for this slab and coverage, and the slab's size wasn't varied for this case.", "These are differences between minima. No barrier was calculated, nor any decomposition of the ligands, and each gas is the one written molecule, though some would condense or form larger ones."], "values": [{"quantity": "energy to take up the last ligand from its acid", "definition": "[the surface with 1 Br on its Pd atom and 1 Cl fewer] + HBr → [the surface with 2 Br on its Pd atom and 2 Cl fewer] + HCl", "eV": {"r²SCAN+rVV10": -0.29, "HSE06-D3(BJ)": -0.35, "rev-vdW-DF2": -0.28, "RPBE": -0.25}, "agreement": "The 3 methods with dispersion agree on the sign, and span 0.07 eV, or 24% of r²SCAN+rVV10's value. RPBE, without dispersion, has the same sign as r²SCAN+rVV10."}, {"quantity": "energy for the atom to leave with its ligands", "definition": "[the surface with 2 Br on its Pd atom and 2 Cl fewer] → [the surface without its Pd atom and 2 Cl] + PdBr₂", "eV": {"r²SCAN+rVV10": 5.24, "HSE06-D3(BJ)": 5.74, "rev-vdW-DF2": 4.58, "RPBE": 2.25}, "agreement": "The 3 methods with dispersion agree on the sign, and span 1.16 eV, or 22% of r²SCAN+rVV10's value. RPBE, without dispersion, has the same sign as r²SCAN+rVV10."}, {"quantity": "energy for the atom to leave as its plain halide", "definition": "[the starting surface] → [the surface without its Pd atom and 2 Cl] + PdCl₂", "eV": {"r²SCAN+rVV10": 5.25, "HSE06-D3(BJ)": 5.58, "rev-vdW-DF2": 4.62, "RPBE": 2.37}, "agreement": "The 3 methods with dispersion agree on the sign, and span 0.96 eV, or 18% of r²SCAN+rVV10's value. RPBE, without dispersion, has the same sign as r²SCAN+rVV10."}, {"quantity": "energy of the whole removal from this site", "definition": "[the starting surface] + 2 HBr → [the surface without its Pd atom and 2 Cl] + PdBr₂ + 2 HCl", "eV": {"r²SCAN+rVV10": 4.67, "HSE06-D3(BJ)": 5.04, "rev-vdW-DF2": 4.03, "RPBE": 1.76}, "agreement": "The 3 methods with dispersion agree on the sign, and span 1.01 eV, or 22% of r²SCAN+rVV10's value. RPBE, without dispersion, has the same sign as r²SCAN+rVV10."}, {"quantity": "energy of the vacancy's healing", "definition": "[the surface without its Pd atom and 2 Cl] → [the surface without its Pd atom and 2 Cl, with its other metal atoms free to change sites]", "eV": {"r²SCAN+rVV10": -1.26, "HSE06-D3(BJ)": -1.17, "rev-vdW-DF2": -1.23, "RPBE": -1.37}, "agreement": "The 3 methods with dispersion agree on the sign, and span 0.09 eV, or 7% of r²SCAN+rVV10's value. RPBE, without dispersion, has the same sign as r²SCAN+rVV10."}, {"quantity": "energy of the whole removal from the bulk crystal", "definition": "[one Pd atom's share of the bulk crystal] + 2 HBr → PdBr₂ + 2 HCl", "eV": {"r²SCAN+rVV10": 2.37, "HSE06-D3(BJ)": 2.49, "rev-vdW-DF2": 2.1, "RPBE": 0.86}, "agreement": "The 3 methods with dispersion agree on the sign, and span 0.39 eV, or 16% of r²SCAN+rVV10's value. RPBE, without dispersion, has the same sign as r²SCAN+rVV10."}], "notes": ["For PdBr₂, a form whose total moment is 2 μB smaller lies only 0.13 eV higher in r²SCAN+rVV10. The other methods didn't calculate it.", "For PdCl₂, a form whose total moment is 2 μB smaller lies only 0.21 eV higher in r²SCAN+rVV10. The other methods didn't calculate it.", "The energies of leaving and removal are to the vacancy at the atom's own site. Adding the energy of healing gives them once its neighbours have moved."], "states": {"about": "All of these are r²SCAN+rVV10's, unless a key names another method. An atom's number is its place in the cell, and a bonded neighbour is any atom within about 1.3 times the sum of the covalent radii. Atoms' moments are Hirshfeld's. A slab's gap and edges are those of the whole thin slab at its k-points, surface states and underside included, so they aren't the material's own. Those points omit Γ, so they can overstate even the slab's gap, and serve only to compare states. Where a molecule has no bound empty level, its LUMO is a state of its box. The dipole is the whole cell's, and is positive where its positive end is on top. Numbers differ from state to state. Positions are those of the reacting atom, its ligands and their bonded neighbours, or of the atoms around a vacancy, with the vacuum along +z.", "each": [{"state": "the starting surface", "formula": "Pd₂₄Cl₄₈", "bonded_neighbours_Å": {"Pd15": "Cl58 2.31, Cl59 2.31, Cl60 2.31, Cl69 2.31"}, "bonds_that_tie_it_to_the_surface_Å": {"Pd15": [2.31, 2.31, 2.31, 2.31]}, "bader_charges_e": {"Pd15": 0.69}, "gap_eV": {"r²SCAN+rVV10": 1.17, "HSE06-D3(BJ)": 2.55}, "band_edges_from_the_vacuum_eV": {"r²SCAN+rVV10": {"highest_filled": -6.67, "lowest_empty": -5.5}, "HSE06-D3(BJ)": {"highest_filled": -7.51, "lowest_empty": -4.96}}, "dipole_e_Å": 0.0, "positions_Å": "Pd15 13.48 4.01 14.07; Cl58 12.97 1.76 14.23; Cl59 11.26 4.66 14.22; Cl60 13.98 6.27 14.00; Cl69 15.70 3.36 14.00"}, {"state": "the surface with 1 Br on its Pd atom and 1 Cl fewer", "formula": "Pd₂₄BrCl₄₇", "bonded_neighbours_Å": {"Pd15": "Cl58 2.31, Cl68 2.32, Cl59 2.33, Br72 2.42"}, "bonds_that_tie_it_to_the_surface_Å": {"Pd15": [2.31, 2.32, 2.33]}, "ligands'_bonds_to_metal_atoms_Å": ["Br: Br72–Pd15 2.42, Br72–Pd22 2.42"], "rise_from_its_starting_place_Å": 0.04, "bader_charges_e": {"Pd15": 0.64, "Br72": -0.19}, "gap_eV": {"r²SCAN+rVV10": 1.16, "HSE06-D3(BJ)": 2.54}, "dipole_e_Å": 0.01}, {"state": "the surface with 2 Br on its Pd atom and 2 Cl fewer", "formula": "Pd₂₄Br₂Cl₄₆", "bonded_neighbours_Å": {"Pd15": "Cl57 2.32, Cl58 2.32, Br71 2.43, Br72 2.43"}, "bonds_that_tie_it_to_the_surface_Å": {"Pd15": [2.32, 2.32]}, "ligands'_bonds_to_metal_atoms_Å": ["Br: Br71–Pd15 2.43, Br71–Pd22 2.43", "Br: Br72–Pd15 2.43, Br72–Pd22 2.43"], "rise_from_its_starting_place_Å": 0.09, "bader_charges_e": {"Pd15": 0.58, "Br71": -0.2, "Br72": -0.21, "sum over the ligands": -0.41}, "gap_eV": {"r²SCAN+rVV10": 1.13, "HSE06-D3(BJ)": 2.51}, "band_edges_from_the_vacuum_eV": {"r²SCAN+rVV10": {"highest_filled": -6.62, "lowest_empty": -5.48}, "HSE06-D3(BJ)": {"highest_filled": -7.45, "lowest_empty": -4.94}}, "dipole_e_Å": 0.02, "positions_Å": "Pd15 13.43 4.05 14.16; Pd22 15.20 1.04 14.16; Cl57 11.20 4.68 14.14; Cl58 13.95 6.30 13.90; Br71 12.90 1.71 14.51; Br72 15.77 3.40 14.28"}, {"state": "HBr", "formula": "HBr", "bonded_neighbours_Å": {"H1": "Br2 1.42"}, "bader_charges_e": {"H1": 0.13, "Br2": -0.13}}, {"state": "HCl", "formula": "HCl", "bonded_neighbours_Å": {"H1": "Cl2 1.28"}, "bader_charges_e": {"H1": 0.29, "Cl2": -0.29}}, {"state": "the surface without its Pd atom and 2 Cl", "formula": "Pd₂₃Cl₄₆", "other_starts_relaxed_by_dft_lie_higher_by_eV": [0.06, 0.14, 0.23, 0.41], "bonded_neighbours_Å": {"Cl57": "Pd16 2.24", "Cl66": "Pd21 2.24", "Pd16": "Cl57 2.24, Cl60 2.31, Cl59 2.38, Cl41 2.42", "Pd21": "Cl66 2.24, Cl65 2.31, Cl62 2.38, Cl40 2.42"}, "gap_eV": {"r²SCAN+rVV10": 0.56, "HSE06-D3(BJ)": 1.68}, "dipole_e_Å": -0.51, "positions_Å": "Pd16 12.09 7.14 13.87; Pd21 15.55 1.28 13.87; Cl57 14.22 6.67 14.40; Cl66 16.16 3.37 14.40"}, {"state": "PdBr₂", "formula": "PdBr₂", "other_starts_relaxed_by_dft_lie_higher_by_eV": [0.13], "bonded_neighbours_Å": {"Pd1": "Br2 2.31, Br3 2.31"}, "bader_charges_e": {"Pd1": 0.51, "Br2": -0.25, "Br3": -0.25}, "moments_muB": {"molecule": 2.0, "Pd1": 1.04, "Br2": 0.48, "Br3": 0.48}, "homo_lumo_gap_eV": {"r²SCAN+rVV10": 0.78, "HSE06-D3(BJ)": 1.63}, "positions_Å": "Pd1 8.01 8.00 8.01; Br2 8.15 9.92 9.27; Br3 7.86 6.08 6.73"}, {"state": "PdCl₂", "formula": "PdCl₂", "other_starts_relaxed_by_dft_lie_higher_by_eV": [0.21], "bonded_neighbours_Å": {"Pd1": "Cl2 2.18, Cl3 2.18"}, "bader_charges_e": {"Pd1": 0.68, "Cl3": -0.34}, "moments_muB": {"molecule": 2.0, "Pd1": 1.11, "Cl2": 0.44, "Cl3": 0.44}}, {"state": "the surface without its Pd atom and 2 Cl, with its other metal atoms free to change sites", "formula": "Pd₂₃Cl₄₆", "other_starts_relaxed_by_dft_lie_higher_by_eV": [0.2], "bonded_neighbours_Å": {"Pd7": "Cl54 2.34, Cl42 2.34, Cl66 2.35, Cl57 2.35", "Cl66": "Pd21 2.31, Pd7 2.35", "Cl57": "Pd16 2.31, Pd7 2.35", "Pd21": "Cl66 2.31, Cl40 2.32, Cl62 2.32, Cl65 2.35", "Pd16": "Cl57 2.31, Cl41 2.32, Cl59 2.32, Cl60 2.35"}, "gap_eV": {"r²SCAN+rVV10": 1.15, "HSE06-D3(BJ)": 2.52}, "dipole_e_Å": -0.06}]}, "run_times": ["r²SCAN+rVV10 relaxation in our DFT code, with the learned potential PET-MAD choosing the steps, 10 runs (69 to 72 atoms): 73 to 164 s each on 16 vCPUs (AMD EPYC, Intel Xeon).", "r²SCAN+rVV10 single point in our DFT code, with a search for lower electronic states, 10 runs (69 to 72 atoms): 281 to 849 s each on 16 vCPUs (AMD EPYC, AMD EPYC 9755, Intel Xeon).", "search for low forms with the learned potential PET-MAD and D3(BJ), 7 runs (69 to 72 atoms): 715 to 2,567 s each on 16 vCPUs (AMD EPYC, Intel Xeon).", "search for low forms with the learned potential PET-MAD and D3(BJ) (72 atoms): 935 s on 32 vCPUs (AMD EPYC).", "rev-vdW-DF2 single point in our DFT code, with a search for lower electronic states, 5 runs (69 to 72 atoms): 170 to 416 s each on 16 vCPUs (AMD EPYC, AMD EPYC 9755, Intel Xeon).", "RPBE single point in our DFT code, with a search for lower electronic states, 5 runs (69 to 72 atoms): 154 to 346 s each on 16 vCPUs (AMD EPYC, AMD EPYC 9755, Intel Xeon 6975P-C).", "HSE06-D3(BJ) single point in our DFT code, with a search for lower electronic states, 2 runs (69 to 72 atoms): 30 to 31 s each on one H200.", "HSE06-D3(BJ) single point in our DFT code, with a search for lower electronic states, 3 runs (69 to 72 atoms): 33 to 82 s each on one H100.", "search for a molecule's low forms with the learned potential OrbMol-v2, 4 runs (2 to 3 atoms): 9 to 14 s each on 8 vCPUs (AMD EPYC, Intel Xeon).", "r²SCAN+rVV10 relaxation of a molecule in our DFT code, with the learned potential OrbMol-v2 choosing the steps, 6 runs (2 to 3 atoms): 13 to 249 s each on 16 vCPUs (AMD EPYC, Intel Xeon).", "r²SCAN+rVV10 single point of a molecule in our DFT code, with a search for lower electronic states, 5 runs (2 to 3 atoms): 36 to 174 s each on 8 vCPUs (AMD EPYC, AMD EPYC 9755).", "rev-vdW-DF2 single point of a molecule in our DFT code, with a search for lower electronic states, 3 runs (2 to 3 atoms): 19 to 48 s each on 8 vCPUs (AMD EPYC).", "RPBE single point of a molecule in our DFT code, with a search for lower electronic states, 3 runs (2 to 3 atoms): 9 to 41 s each on 8 vCPUs (AMD EPYC).", "HSE06-D3(BJ) single point of a molecule in our DFT code, with a search for lower electronic states, 2 runs (2 atoms): 17 to 21 s each on 8 vCPUs (AMD EPYC).", "ωB97M-V single point of a molecule in our DFT code, with a search for lower electronic states, 2 runs (2 atoms): 59 to 60 s each on 8 vCPUs (AMD EPYC).", "r²SCAN+rVV10 single point of a molecule in our DFT code, with a search for lower electronic states (3 atoms): 101 s on 16 vCPUs (Intel Xeon 6975P-C).", "rev-vdW-DF2 single point of a molecule in our DFT code, with a search for lower electronic states (3 atoms): 62 s on 16 vCPUs (Intel Xeon).", "RPBE single point of a molecule in our DFT code, with a search for lower electronic states (3 atoms): 26 s on 16 vCPUs (AMD EPYC 9755).", "HSE06-D3(BJ) single point of a molecule in our DFT code, with a search for lower electronic states (3 atoms): 22 s on one H100.", "ωB97M-V single point of a molecule in our DFT code, with a search for lower electronic states (3 atoms): 66 s on one H100.", "HSE06-D3(BJ) single point of a molecule in our DFT code, with a search for lower electronic states (3 atoms): 18 s on one H200.", "ωB97M-V single point of a molecule in our DFT code, with a search for lower electronic states (3 atoms): 37 s on one H200.", "r²SCAN+rVV10 single point of the bulk crystal in our DFT code, with a search for lower electronic states (6 atoms): 10 s on 16 vCPUs (AMD EPYC).", "rev-vdW-DF2 single point of the bulk crystal in our DFT code, with a search for lower electronic states (6 atoms): 7 s on 16 vCPUs (AMD EPYC).", "RPBE single point of the bulk crystal in our DFT code, with a search for lower electronic states (6 atoms): 5 s on 16 vCPUs (AMD EPYC).", "HSE06-D3(BJ) single point of the bulk crystal in our DFT code, with a search for lower electronic states (6 atoms): 12 s on one H200."]}